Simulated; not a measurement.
{"formula": "Ag5InSn", "space_group": "C2/c", "property": "electric field gradients and quadrupole couplings", "method": {"name": "r²SCAN", "program": "dft", "known_error": "In our tests on 74 crystals, 83 quadrupole couplings of various elements lay typically 10% from the measured ones, and within 25% four times in five, though small ones can be far off."}, "notes": ["The gradients are for atoms at rest. Vzz is the tensor's principal value of largest size. A coupling is the size of eQVzz/h, for the isotope's tabulated quadrupole moment Q (Stone, IAEA, INDC(NDS)-0833, 2021). A site's number counts its element's sites in the structure's order.", "Spin–orbit coupling is left out, which can move the gradients at and beside In and Sn. In our tests it moved some heavy elements' by next to nothing, and Bi's in Bi₂Se₃ by over half.", "The remaining notes are on the crystal's structure and ground state.", "r²SCAN puts grey tin, the reference for Sn, about 0.1 eV per atom too far below white tin, the metal (against the real difference in Mehl et al., arXiv:2010.07168). So a metal's formation energy can be about 0.1 eV too high for each Sn atom, as our fit to measured intermetallics also finds, with a wide scatter. That changes its energy above the hull only where elemental Sn is a competing phase."], "caution": "Some of these results are doubtful; see the notes after them.", "structure": {"cell": {"a": 12.359, "b": 8.051, "c": 5.473, "beta": 98.98}, "sites": [["Ag", "4e", 0, 0.609, 0.25], ["Ag", "8f", 0.1027, 0.0607, 0.6552], ["Ag", "8f", 0.1917, 0.4073, 0.5219], ["In", "4e", 0, 0.2556, 0.25], ["Sn", "4c", 0.25, 0.25, 0]], "relaxed_in": "r²SCAN", "starting_structure": "a calculated one from the Alexandria database"}, "values": {"sites": {"Ag1": {"Vzz_1e21_V_per_m2": -2.84, "asymmetry": 0.84}, "Ag2": {"Vzz_1e21_V_per_m2": 2.55, "asymmetry": 0.35}, "Ag3": {"Vzz_1e21_V_per_m2": -2.29, "asymmetry": 0.58}, "In": {"Vzz_1e21_V_per_m2": 15.0, "asymmetry": 0.08, "Vzz_axis": "at 87° to its shortest bond (to Ag)", "isotope": "115In", "quadrupole_coupling_size_MHz": 280, "highest_NQR_line_MHz": 46.6}, "Sn": {"Vzz_1e21_V_per_m2": 13.1, "asymmetry": 0.28}}}, "ground_state": {"method": "r²SCAN", "program": "dft", "energy_above_hull_meV_per_atom": 42, "magnetic_order": "none"}, "notes_on_the_results": {"notes": ["By Löwdin's projections, In's p orbital along the axis of Vzz holds 0.69 electrons, and the two across it 0.97 each on average. These counts move charge from anions to cations, so they compare only between sites with like neighbours, and to about 0.03 electron. In our tests such counts followed large changes of a gradient, but not always those of about 10%.", "At Ag1, Ag2, Ag3 and Sn, a coarser mesh of k-points may change the gradient by up to a quarter, or by 0.04 × 10²¹ V/m² where it is small.", "Where the asymmetry is near 1, Vzz's sign and axis say little."]}, "run_times": {"this_property": ["r²SCAN single point with electric field gradients, 2 runs (14 atoms): 35 s (324 k-points) and 53 s (768 k-points) on 16 vCPUs (Intel Xeon).", "r²SCAN single point (14 atoms, 324 k-points): 40 s on 16 vCPUs (Intel Xeon).", "Together these used 34 vCPU-minutes."]}}